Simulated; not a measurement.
{"formula": "NH4FeBr3", "space_group": "P1", "property": "surface energy and band edges", "of": {"face": "(-1 1 1)", "terminations": ["Br, with H at 0.38 Å beneath it as cut", "FeBr2, with Br at 0.44 Å and 2 H at 1.34 Å beneath it as cut"]}, "method": {"name": "r²SCAN+U+rVV10 (U = 2.5 eV on Fe) on a slab", "program": "dft"}, "notes": ["The slab's two sides differ, so its energy and stress are their means, and any pair of numbers is in the order of the terminations.", "With a U, the d or f electrons at a face may have several states, and no other was sought.", "The slab is bare and stoichiometric. A learned potential (PET-OMat) chose its cut.", "The remaining notes are on the crystal's structure and ground state.", "In our tests on five chlorides and bromides, the gap in r²SCAN with a U was up to 1.5 eV too narrow.", "r²SCAN+U+rVV10 can choose the wrong magnetic order, or give one to a crystal that really has none.", "With a U, an order of the d orbitals can distort a crystal far more than it really does."], "caution": "Some of these results are doubtful; see the notes after them.", "structure": {"cell": {"a": 6.373, "b": 7.269, "c": 7.359, "alpha": 60.9, "beta": 85.46, "gamma": 83.7}, "sites": [["N", "1a", 0, 0, 0], ["N", "1a", 0.4675, 0.6527, 0.7014], ["H", "1a", 0.0056, 0.1304, 0.8542], ["H", "1a", 0.1313, 0.9839, 0.0795], ["H", "1a", 0.3206, 0.6157, 0.7711], ["H", "1a", 0.4704, 0.6623, 0.5568], ["H", "1a", 0.4975, 0.796, 0.6871], ["H", "1a", 0.5767, 0.5361, 0.7935], ["H", "1a", 0.868, 0.0213, 0.0796], ["H", "1a", 0.9936, 0.8648, 0.9881], ["Fe", "1a", 0.2465, 0.326, 0.3556], ["Fe", "1a", 0.7477, 0.3227, 0.3572], ["Br", "1a", 0.0045, 0.5195, 0.0212], ["Br", "1a", 0.0393, 0.0006, 0.4798], ["Br", "1a", 0.4572, 0.6535, 0.226], ["Br", "1a", 0.4917, 0.1315, 0.684], ["Br", "1a", 0.5459, 0.185, 0.1629], ["Br", "1a", 0.9493, 0.4705, 0.5417]], "relaxed_in": "r²SCAN+U+rVV10 (U = 2.5 eV on Fe)", "starting_structure": "a calculated one from the Materials Project", "slab": {"atoms": 180, "thickness_A": 21.1, "surface_cell": {"a": 10.18, "b": 14.52, "gamma": 71.4}}}, "values": {"mean_surface_energy_J_per_m2": null, "ionisation_energy_eV": null, "electron_affinity_eV": null}, "ground_state": {"method": "r²SCAN+U+rVV10", "program": "dft", "energy_above_hull_meV_per_atom": 5, "magnetic_order": "antiferromagnetic"}, "notes_on_the_results": {"notes": ["Those differ slightly, which adds to the error of any difference between the runs, and can by itself fail a check.", "As cut, the slab has an electric field inside, from a polar cut or from charge that passes between its sides, and it wasn't relaxed. Another termination of this face needn't have one. Such a field tilts a slab's levels, and makes its energy depend on its thickness. So its figures are unreliable, and none is given as a value.", "The cut breaks 4.3 Fe–Br (2.66 to 2.69 Å) bonds per nm², besides 1.4 H–Br (2.45 Å) contacts and 1.4 H···Br (2.53 Å) hydrogen bonds, for the two new faces together.", "The remaining notes are on the crystal's structure and ground state.", "The crystal's relaxation began in space group P6_3 with 18 atoms in the primitive cell, and didn't keep that symmetry."], "on_the_method": {"known_error": "None applies, since it gives no value."}}, "run_times": {"this_property": ["The learned potential PET-OMat, first guess at the structure, which DFT may not use (36 atoms): 14 s on 4 vCPUs (Intel Xeon).", "The learned potential PET-OMat, screening and relaxations of candidate slabs, 9 runs: from 10 s (at most 96 atoms) to 29 min (at most 200 atoms, 8 faces) on 16 vCPUs (AMD EPYC), summing to 80 min.", "r²SCAN+U+rVV10 single point, with its SCF unconverged, 3 runs (180 atoms, spin-polarised, cell with vacuum): from 45 min (6 k-points) to 2.6 h (24 k-points) on 32 vCPUs (Intel Xeon), summing to 4.6 h.", "r²SCAN+U+rVV10 single point, 2 runs (180 atoms, 6 k-points, spin-polarised, cell with vacuum): 2.4 to 2.9 h each on 32 vCPUs.", "r²SCAN+U+rVV10 single point, 14 runs (spin-polarised): from 25 s (36 atoms, 24 k-points) to 38 min (180 atoms, 6 k-points, cell with vacuum) on 16 vCPUs, summing to 2.5 h.", "r²SCAN+U+rVV10 single point (180 atoms, 24 k-points, spin-polarised, cell with vacuum): 49 min on 32 vCPUs (Intel Xeon).", "r²SCAN+U+rVV10 single point, out of memory, 2 runs (180 atoms, 24 k-points, spin-polarised, cell with vacuum): 20 to 22 s each on 32 vCPUs.", "r²SCAN+U+rVV10 single point with band energies, 2 runs (36 atoms, bands at 1 k-point, spin-polarised): 25 s (12 k-points) and 34 s (18 k-points) on 16 vCPUs (Intel Xeon).", "HSE06 single point with band energies (36 atoms, 12 k-points, bands at 1 k-point, spin-polarised): 1.9 min on 16 vCPUs (Intel Xeon).", "Together these used 403 vCPU-hours.", "These runs were for 10 cuts of its faces together."]}}